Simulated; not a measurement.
{"formula": "V3Mo2Ru", "space_group": "Cmmm", "property": "plasma frequency and Fermi velocity", "method": {"name": "r²SCAN", "program": "The DFT code and BoltzTraP2 26.3.1", "known_error": "In our tests on 28 metals, its plasma frequencies missed the measured ones by 13% in the median and were mostly too high, most of all in the magnets Fe and FeSn, at 1.7 and 2.6 times the measured."}, "notes": ["BoltzTraP2 interpolated the bands from 3702 irreducible k-points. The sums over the Fermi surface are at 300 K, without spin–orbit coupling. The plasma frequency is Drude's, unscreened. All electrons are taken to have one mean free path λ, which isn't calculated. Correlations that make electrons heavier are left out."], "values": {"plasma_frequency_eV": 5.66, "rms_fermi_velocity_1e5_m_per_s": 5.75, "resistivity_times_mean_free_path_1e-16_ohm_m2": 9.33, "lowest_plasma_frequency_eV": 5.63, "highest_plasma_frequency_eV": 5.68, "resistivity_times_mean_free_path_along_best_axis_1e-16_ohm_m2": 9.17, "resistivity_times_mean_free_path_along_worst_axis_1e-16_ohm_m2": 9.57}, "structure": {"cell": {"a": 4.288, "b": 12.878, "c": 6.068}, "sites": [["V", "4k", 0, 0, 0.2515], ["V", "8n", 0, 0.3327, 0.2505], ["Mo", "2b", 0.5, 0, 0], ["Mo", "2c", 0.5, 0, 0.5], ["Mo", "4i", 0, 0.1673, 0], ["Ru", "4j", 0, 0.1677, 0.5]], "relaxed_in": "r²SCAN", "starting_structure": "a calculated one from the Alexandria database"}, "ground_state": {"method": "r²SCAN", "program": "dft", "energy_above_hull_meV_per_atom": 3, "magnetic_order": "none"}, "notes_on_the_results": {"notes": ["The plasma frequency is 5.68 eV along c, 5.67 along b and 5.63 along a, with a root mean square of 5.66. On their own k-mesh, these sums have 0.52 states per eV and atom at the Fermi level.", "The resistivity times λ is 9.17 × 10⁻¹⁶ Ω m² along c, 9.24 along a and 9.57 along b, with a harmonic mean of 9.33."]}, "run_times": {"this_property": ["r²SCAN single point with band energies, 13 runs (12 atoms, 270 k-points): from 10 s (bands at 88 k-points) to 33 s (bands at 926 k-points) on 16 vCPUs, summing to 4.6 min.", "BoltzTraP2, band interpolation and Boltzmann transport, 4 runs (12 atoms, 8 bands): from 7 s (88 irreducible k-points) to 15 s (1,368 irreducible k-points) on 4 vCPUs (AMD EPYC), summing to 41 s.", "BoltzTraP2, band interpolation and Boltzmann transport (12 atoms, 8 bands, 3,702 irreducible k-points): 48 s on 32 vCPUs (AMD EPYC).", "Together these used 1.7 vCPU-hours."]}}